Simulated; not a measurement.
{"step": "Ru(C2H5)Cp(CO)* → Ru(C2H5)(CO)* + (Cp)*", "abbreviations": {"Cp": "cyclopentadienyl, C5H5"}, "face": "Ru(10-11)", "about": "Part of a network of reactions for the thermal atomic layer deposition of Ru on itself. The slab was cut from the crystal at rev-vdW-DF2's lattice (a = 2.711, c = 4.276 Å), and is 6.5 Å thick, with its lowest 50% of atoms held. In rev-vdW-DF2 its surface energy is 10% above that of the lowest face that was tried, (0001). In rev-vdW-DF2's tests of this slab with Cl, CO and an adatom, a finer k-mesh than the energies' moved an energy of adsorption by up to 0.02 eV (1.0%), a wider cell (where the site was the same) by 0.008 eV (0.4%), and more held layers by 0.09 eV (4.8%), where the percentages are of those energies' mean size.", "method": "Plane-wave PAW DFT in our DFT code. rev-vdW-DF2 made the structures and vibrations, from starts that learned potentials proposed, and r²SCAN+rVV10, optB88-vdW and RPBE are single points on those structures. optB88-vdW is close kin to rev-vdW-DF2, so their agreement shows little, and RPBE has no dispersion, so it binds large fragments too weakly. A star marks what is adsorbed. Each fragment is alone in its cell on a clean face, where a film that grows is crowded and rough. Energies are electronic, with no zero-point energy unless they say so. The slab is Ru96, with its lowest 48 atoms held, in a cell of 1.59 nm² by 25 Å, with a dipole correction. Its k-mesh is 2×2 shifted for structures and 2×2 shifted for energies, which are extrapolated from a Gaussian smearing of 0.2 eV. Each energy had a search for lower electronic states. rev-vdW-DF2's also tested for a magnet, and the other methods have spin only where it found one. Wavenumbers are with the slab held still, so by the reduced mass the stretch of a bond to one of its atoms is too low, by up to about half where that atom is much the lighter. Reactants and products are each at their lowest found, and apart, from runs that aren't among those timed here. Atoms count as bonded within 1.22 times the sum of their covalent radii plus 0.1 Å, and hollows of different stacking aren't told apart.", "search": "The learned potential PET-MAD began 32 scans, and refined the lowest, which it also tried at 24 other places. Another learned potential climbed from 32 copies of the lowest tops. A second search began from a low pose of Ru(C2H5)Cp(CO)* that DFT had relaxed. DFT tried 3 of the lowest paths, and a lower one may exist. Moves between sites and conformers are taken to be faster than the step. One calculator jumped between all these structures, which is the likely cause of any warning on its trajectory's energy.", "known_errors": ["Against 15 barriers of small molecules on Ru, Rh, Ir and NiAl, derived from measurements (three are those of functionals that match molecular beams, one of them RPBE), the mean absolute error was 0.41 eV (46% of the mean size) in rev-vdW-DF2, 0.50 (55%) in r²SCAN+rVV10, 0.35 (39%) in optB88-vdW and 0.16 (18%) in RPBE. On average rev-vdW-DF2 put the 7 from the gas 0.56 eV (77%) too low, the 5 splittings on the surface 0.29 eV (31%) too low and the 3 recombinations 0.28 eV (22%) too high. In rev-vdW-DF2, 29 differences between them of over 0.2 eV (0.87 on average) were 58% off, and 86% had the right sign. So rev-vdW-DF2 missed our pass mark (0.2 eV and 25%, with differences under 50% off and 85% right in sign). RPBE met it. Trends between faces are barely tested. No measured case had a halogen, a precursor or a large ligand, or was on Mo or a silicide.", "In all 26 whole reactions that were checked against tabulated enthalpies (of metal halides, carbonyls and RuO₄), all four methods put the way from the gaseous precursor to the film too far uphill, by a mean 1.6 to 1.9 eV a molecule (47% to 57% of the mean size). Their spread doesn't show this error, and how it's shared among the steps is unknown.", "A random 162 steps were searched again on PET-MAD alone, about three times as hard and from another seed. In rev-vdW-DF2 its top was over 0.1 eV lower (about 14% of a typical barrier) in 24, and that much higher in 11. Only 10 of the lower ones were converged saddles that lead to the products, and those were at most 0.5 eV lower.", "As a test of the program alone, VASP made r²SCAN+rVV10 single points on the same structures for 1099 steps of smaller fragments without spin. Its barriers differed from our DFT code's by a mean 0.004 eV (0.6% of their mean size), and by at most 0.03."], "outcome": "On the lowest proposed path DFT couldn't converge this step's saddle, so the barrier is only an estimate, which may be too high or too low. The top is no stationary point: DFT relaxed it with its reacting coordinates held where PET-MAD's path was highest, and with springs on any other bond within the adsorbate that was about to part. ", "reaction_energy_eV": {"rev-vdW-DF2": -0.43, "r²SCAN+rVV10": -0.47, "optB88-vdW": -0.3, "RPBE": -0.26, "range": "0.21 eV, 58% of their mean size (0.17 eV without RPBE)", "signs": "agree"}, "in_rev-vdW-DF2": {"apart": {"Ru(C2H5)Cp(CO)*": "Ru to 4 Ru; C to 1 Ru (×5); C to 2 Ru; O to 1 Ru", "Ru(C2H5)(CO)*": "Ru to 4 Ru; C to 3 Ru; O to 1 Ru", "(Cp)*": "C to 1 Ru (×3); C to 2 Ru (×2)"}, "at_the_top": {"bonds_to_the_slab_Å": {"Ru1–Ru(s)": [2.44, 2.52, 2.64, 2.83], "C9–Ru(s)": [2.17], "C11–Ru(s)": [2.31], "C13–Ru(s)": [2.22], "C15–Ru(s)": [2.14], "C17–Ru(s)": [2.46], "C19–Ru(s)": [2.13, 2.23, 2.23], "O20–Ru(s)": [2.25]}, "own_bonds_Å": {"Ru1–C2": 2.06, "C2–C5": 1.52, "C9–C11": 1.44, "C11–C13": 1.47, "C13–C15": 1.48, "C9–C17": 1.46, "C15–C17": 1.46, "Ru1–C19": 1.98, "C19–O20": 1.25}, "bader_charge_e": -0.92, "bader_charges_e": {"Ru1": 0.35, "C2": -0.23, "C5": 0.03, "C9": -0.12, "C11": -0.12, "C13": -0.13, "C15": -0.13, "C17": -0.15, "C19": 0.36, "O20": -1.06}, "work_function_eV": {"clean": 5.2, "with_it": 4.6}, "d_band_centre_of_the_bonded_atoms_when_clean_eV": -1.38, "largest_move_of_a_slab_atom_Å": 0.19, "wavenumbers_cm-1": "59 64 74 94 101 113 126 137 153 164 212 221 225 271 282 284 359 373 439 497 526 548 563 667 736 747 757 773 844 859 864 884 917 924 976 1001 1009 1025 1107 1182 1204 1233 1278 1317 1325 1354 1355 1404 1422 1429 2825 2906 2908 2962 2985 2990 3047 3065 3071 3114"}}, "notes": ["Whatever has over nine atoms other than H is in a wider cell than the rest. Each energy is taken against its own cell's clean slab."], "doubts": ["Some of these results are doubtful; see the notes after them."], "notes_on_the_results": {"doubts": ["Ru(C2H5)Cp(CO)* is 0.73 eV higher in rev-vdW-DF2 in the lowest pose found with no bond past the usual limit."]}, "run_times": ["a search for a fragment's poses with the learned potential PET-MAD (116 atoms): 856 s on 16 vCPUs (AMD EPYC).", "a search for a step's saddles with the learned potential PET-MAD, 2 runs (116 atoms): 1,894 to 2,974 s each on 16 vCPUs (AMD EPYC, Intel Xeon).", "rev-vdW-DF2 search for a saddle and its ends in our DFT code, with the learned potential PET-MAD choosing the steps, 3 runs (116 atoms): 4,191 to 8,132 s each on 16 vCPUs (AMD EPYC, Intel Xeon).", "rev-vdW-DF2 relaxation of a slab in our DFT code (96 atoms): 107 s on 16 vCPUs (Intel Xeon).", "rev-vdW-DF2 single point on a slab in our DFT code, with a search for lower electronic states, 3 runs (96 to 116 atoms): 45 to 598 s each on 16 vCPUs (AMD EPYC, Intel Xeon).", "r²SCAN+rVV10 single point on a slab in our DFT code, with a search for lower electronic states, 2 runs (96 to 116 atoms): 312 to 422 s each on 16 vCPUs (AMD EPYC, Intel Xeon).", "optB88-vdW single point on a slab in our DFT code, with a search for lower electronic states, 2 runs (96 to 116 atoms): 58 to 107 s each on 16 vCPUs (AMD EPYC, Intel Xeon).", "RPBE single point on a slab in our DFT code, with a search for lower electronic states, 2 runs (96 to 116 atoms): 39 to 63 s each on 16 vCPUs (AMD EPYC).", "searches for saddles and their ends with a learned potential, and not DFT (116 atoms): 29 s on one shared H100.", "rev-vdW-DF2 relaxation of a held top in our DFT code, with the learned potential PET-MAD choosing the steps (116 atoms): 448 s on 16 vCPUs (Intel Xeon).", "rev-vdW-DF2 force constants of an adsorbate by finite differences in our DFT code, 4 runs (116 atoms): 932 to 2,115 s each on 16 vCPUs (AMD EPYC, Intel Xeon)."]}